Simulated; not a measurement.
{"subject": "Segregation of Cl in place of Al to the coincidence interface of Al3Sc(111) with O-terminated α-quartz SiO2(0001)", "series": ["Guests in place of Al at the coincidence interface of Al3Sc(111) with O-terminated α-quartz SiO2(0001), in which the guest changes", "Cl in place of Al at the interfaces of Al3Sc (L12), in which the other material or the faces that meet changes"], "method": "Plane-wave PAW r²SCAN, at a cutoff of 540 eV, with no spin–orbit coupling, zero-point energy or entropy. The periodic cell has 148 sites and one guest for every 0.87 nm² of the interface, 10.0 Å from its images. Its size is fixed, and its second interface, whose atoms are held, is 15.5 Å away across the Al3Sc. The learned potential PET-MAD proposed forms at the interface from 76 starts. r²SCAN relaxed 6 of those forms, mostly the likeliest to be lowest. The perfect crystal, in a cell of 108 sites, was searched likewise. Throughout, the perfect crystal included, the guest replaces one Al atom. It may prefer another sort of site, which isn't compared here. A guest beside a vacancy wasn't tried, and a large one may lie lower there. Nor was it tried on the sites of the SiO2 or inside that, where it may lie lower. Relaxations ran to 0.015 eV/Å, looser than the program's default, on 4 k-points with a Gaussian smearing of 0.25 eV. Each energy is a single point on 27 k-points, at a smearing of 0.15 eV, with a search for lower electronic states, extrapolated to no smearing. In those the program solves a few k-points and interpolates to the rest, which isn't its default, and the search's trials take a coarser mesh. The other cells' meshes are about as dense. The other methods are such single points on r²SCAN's lowest structures, scaled to their own volume of Al3Sc: PBEsol (510 eV, lengths × 0.9961) and RPBE (510 eV, lengths × 1.0128). Neighbours are an element's atoms up to 1.25 times as far as its nearest. A Bader charge is left out where the program warned that the basins are ill-defined. A segregation energy is a form's energy less that of the guest's lowest form in the perfect crystal, so a negative one means that the interface binds it. Whether the guest would dissolve or precipitate isn't tested.", "known_errors": "In our tests on 6 cases at interfaces, twice the area moved the lowest segregation energy by 0.04 eV on average (8% of the mean size, and at most 0.11 eV), and the change in the work of separation by 0.07 eV on average (8% of the mean size, and at most 0.18 eV). Harder searches on other potentials found a form over 0.05 eV lower, in the bulk or at the interface, in none of 20 random cases, and on the faces in 4 of 20. None of those tests had a compound wire or SiO2. ", "lab_check": "Too few measurements could be compared to pass or fail our segregation energies at interfaces. Against the only one, a loosely measured enthalpy at Al's interface with Al₂O₃, r²SCAN bound the guest too weakly, by 57% of the measured size.", "clean_interface": {"method": "r²SCAN", "surface_cells_of_wire_and_partner": [3, 4], "angle_between_their_shortest_lattice_vectors_deg": 30.0, "wire_strain_percent": 0, "partner_principal_strains_percent": [1.7, 1.7], "wire_thickness_A": 15.5, "partner_thickness_A": 10.6, "wire_atoms_in_a_full_layer": 12, "wire_atoms_added_at_the_interface": 8, "wires_outer_layers": [{"atoms": 8, "spacing_from_the_partners_first_layer_A": 1.27}], "pairs_across_the_interface": {"Al-O": {"shortest_A": 1.75, "within_2.24_A": {"pairs_per_nm2": 10.4, "mean_A": 1.86}}, "Al-Si": {"shortest_A": 2.98}, "Sc-O": {"shortest_A": 2.05, "within_2.83_A": {"pairs_per_nm2": 6.9, "mean_A": 2.21}}, "Sc-Si": {"shortest_A": 3.06, "within_3.37_A": {"pairs_per_nm2": 2.3, "mean_A": 3.07}}}, "parted_face": "The faces keep the interface's own arrangement or number of atoms, so they aren't both perfect.", "work_of_parting_one_layer_within_the_wire_J_m2": 2.08, "bonds_that_the_partners_bare_face_formed_A": {"O-O": [1.46, 1.61, 1.62]}, "partner": "Every layer of it has distorted, by 0.23 to 0.9 Å.", "found_by": "learned potentials' searches over translations and the number of the wire's formula units, with the lowest forms relaxed in r²SCAN. The orientation and termination were chosen, and the interface was kept sharp."}, "in_the_perfect_crystal": [{"form": "in place of Al", "r²SCAN": {"site_without_the_guest": {"neighbours": "4 Sc at a mean 2.89 Å and 8 Al at a mean 2.89 Å", "Voronoi_volume_A3": 17.1}, "guest_off_that_site_A": 0.39, "guest_to_neighbours_A": {"Al": [2.73, 2.77, 2.86, 2.88, 3.19, 3.21, 3.27, 3.3], "Sc": [2.74, 2.83, 2.9, 3.0]}, "guest_Voronoi_volume_A3": 18.1, "largest_move_of_the_host_A": 0.17, "guest_Bader_charge_e": -1.0}}], "at_the_interface": [{"form": "in place of Al, 0.4 Å from the plane", "such_places_per_nm2": 1.15, "r²SCAN": {"site_without_the_guest": {"neighbours": "1 O at a mean 1.89 Å and 3 Al at a mean 2.69 Å", "Voronoi_volume_A3": 19.0}, "guest_off_that_site_A": 0.92, "guest_to_neighbours_A": {"Al": [2.19], "O": [2.74, 3.05, 3.08, 3.26, 3.31, 3.39, 3.4]}, "guest_Voronoi_volume_A3": 22.1, "largest_move_of_the_host_A": 0.86, "segregation_energy_eV": -3.93}}, {"form": "in place of Al, 0.5 Å from the plane", "such_places_per_nm2": 1.15, "r²SCAN": {"site_without_the_guest": {"neighbours": "1 O at a mean 1.94 Å and 4 Al at a mean 2.71 Å", "Voronoi_volume_A3": 16.2}, "guest_off_that_site_A": 1.04, "guest_to_neighbours_A": {"Al": [2.31], "Sc": [2.6, 2.63], "O": [2.93, 2.94, 2.98, 3.02, 3.14, 3.21, 3.24, 3.33], "Si": [3.19, 3.2, 3.75]}, "guest_Voronoi_volume_A3": 18.3, "largest_move_of_the_host_A": 0.72, "guest_Bader_charge_e": -0.9, "segregation_energy_eV": -3.56}}, {"form": "off its site, 0.7 Å from the plane, with one Al site (the tightest) left empty 1.6 Å away", "such_places_per_nm2": 1.15, "r²SCAN": {"site_without_the_guest": {"neighbours": "2 O at a mean 1.86 Å", "Voronoi_volume_A3": 15.4}, "guest_off_that_site_A": 1.59, "guest_to_neighbours_A": {"Al": [2.34, 2.45], "O": [2.98, 2.99, 3.01, 3.09, 3.32, 3.57, 3.6], "Si": [3.22, 3.51, 3.98]}, "guest_Voronoi_volume_A3": 21.0, "largest_move_of_the_host_A": 0.94, "guest_Bader_charge_e": -0.93, "segregation_energy_eV": -3.15}}, {"form": "off its site, 1.2 Å from the plane, with one Al site (the roomiest) left empty 1.8 Å away", "such_places_per_nm2": 1.15, "r²SCAN": {"site_without_the_guest": {"neighbours": "6 Al at a mean 2.95 Å and 4 Sc at a mean 2.92 Å", "Voronoi_volume_A3": 20.9}, "guest_off_that_site_A": 1.78, "guest_to_neighbours_A": {"Sc": [2.47, 2.5, 2.85], "O": [3.07, 3.14, 3.32, 3.36, 3.43, 3.56], "Al": [3.16, 3.55, 3.66, 3.81, 3.84, 3.9]}, "guest_Voronoi_volume_A3": 23.2, "largest_move_of_the_host_A": 0.31, "guest_Bader_charge_e": -0.82, "segregation_energy_eV": -3.14}}, {"form": "in place of Al, 0.6 Å from the plane", "such_places_per_nm2": 1.15, "r²SCAN": {"site_without_the_guest": {"neighbours": "1 O at a mean 1.84 Å", "Voronoi_volume_A3": 17.3}, "guest_off_that_site_A": 1.26, "guest_to_neighbours_A": {"Al": [2.23], "Sc": [2.6], "O": [2.94, 3.04, 3.07, 3.19, 3.2, 3.64]}, "guest_Voronoi_volume_A3": 22.2, "largest_move_of_the_host_A": 1.06, "segregation_energy_eV": -2.69}}, {"form": "off its site, 1.1 Å from the plane, with one Al site left empty 2.8 Å away", "such_places_per_nm2": 1.15, "r²SCAN": {"site_without_the_guest": {"neighbours": "6 Al at a mean 2.87 Å and 4 Sc at a mean 2.90 Å", "Voronoi_volume_A3": 18.5}, "guest_off_that_site_A": 2.8, "guest_to_neighbours_A": {"Sc": [2.47, 2.5, 2.8], "Al": [2.47], "O": [2.94, 2.96, 3.3, 3.33, 3.52, 3.62]}, "guest_Voronoi_volume_A3": 19.3, "largest_move_of_the_host_A": 0.88, "segregation_energy_eV": -2.57}}], "lowest_form": {"segregation_energy_eV": {"r²SCAN": -3.93, "PBEsol": -3.32, "RPBE": -3.49}, "agreement": "The methods agree on the sign. In r²SCAN, PBEsol and RPBE the interface binds the guest. They span 0.61 eV, or 16% of the largest."}, "cohesion": {"method": "The cell is parted between its two materials by 13 Å of vacuum, with a dipole correction, and relaxed. The change in the work of separation is the guest's energy on the faces less that in its lowest form at the interface (Rice and Wang's measure), so a positive one strengthens it and a negative one embrittles it. This is ideal brittle parting, with no plasticity, and it matters only as far as the guest gathers there. r²SCAN relaxed 6 of the potential's forms on the faces. The two materials stay joined at the cell's second interface.", "lab_check": "This sort missed its lab check, of the sign of a guest's effect on adhesion. With the guest in the lowest form that counted on either face, r²SCAN (in some cases r²SCAN+rVV10) had the right sign in 12 of 13 cases where it lowers a measured adhesion, and in 6 of 11 where it raises one (3 of 11 before we found values on oxides' faces unsound, and stopped counting them). With the guest kept on the wire's face those were 9 of 13 and 9 of 11. Most of the measurements are loose, and a bare face can be far more reactive than a real one.", "doubts": ["The bare oxygen-rich face is far more reactive than a real one, and the lowest way of pairing its oxygens wasn't searched for.", "Some of these results are doubtful; see the notes after them."], "with_the_guest_on_the_face_of_the_wire": {"form": "1.2 Å beyond the outermost plane of the face of Al3Sc, with one Al site left empty 3.6 Å away", "r²SCAN": {"site_without_the_guest": {"neighbours": "5 Al at a mean 2.81 Å and 2 Sc at a mean 2.96 Å"}, "guest_off_that_site_A": 3.65, "guest_to_neighbours_A": {"Sc": [2.59, 2.59]}, "largest_move_of_the_host_A": 0.84, "guest_Bader_charge_e": -0.8, "change_in_work_function_eV": 0.38, "segregation_energy_eV": -4.19}, "change_in_work_of_separation_eV_per_guest": {"r²SCAN": -0.27, "PBEsol": -0.25, "RPBE": -0.37}, "at_this_coverage": {"r²SCAN": {"J_m2": -0.05, "percent_of_the_clean_work": -0.8}}, "agreement": "The methods agree on the sign. In r²SCAN, PBEsol and RPBE it lowers the work of this parting, which may not be the easiest. They span 0.12 eV, or 32% of the largest."}, "with_the_guest_on_the_face_of_the_other_material": "No value is given. That parting may be the easier one.", "notes_on_the_results": {"doubts": ["A form on the faces that relaxed about 0.1 eV lower isn't counted, since in it the guest or a host's atom moved to the other element's site.", "In r²SCAN, PBEsol and RPBE, on the faces, the cell without the guest is magnetic, and the guest can change its moments.", "The clean Al3Sc parts more easily within itself, so this isn't where the joint would break, and its own atoms may also gain by staying on the other face.", "So its faces are metastable, and the value of a guest that disturbs them is unsure by up to about 3.8 eV."]}}, "structure": {"about": "The lowest form at the interface, relaxed in r²SCAN, in Å, from the guest outwards. The interface is normal to z.", "cell": [[8.669, 5.005, 0.0], [-8.669, 5.005, 0.0], [-0.989, 0.614, 26.076]], "atoms": "Cl 0.00 0.00 0.00; Al 0.49 -2.05 -0.58; O 0.60 2.43 1.13; Al 0.46 -0.10 -2.72; O -2.46 -1.39 1.17; O -0.39 -2.97 0.70; Sc 2.16 2.38 0.04; Si -1.36 -2.31 1.85; O -1.71 1.43 2.38; O 2.03 -0.88 2.47; Si -0.80 2.67 1.86; O -0.47 -1.58 2.96; O 3.24 0.77 0.69; Al -2.53 -0.14 -2.58; Sc -1.07 2.39 -2.68; Al -3.53 -1.53 -0.21; Si 0.90 -1.05 3.62; Si 3.42 -0.36 1.86; Al -1.06 -2.70 -2.72; O -1.71 3.55 0.80; Al 2.97 -2.79 -0.14; Al 1.81 2.36 -2.80; Al 3.25 -0.12 -2.69; Sc 1.84 -2.65 -2.79; O 0.62 0.39 4.29; O 4.06 -1.67 1.06; Si -2.92 1.08 3.42; Al 4.64 0.85 -0.59; O -0.42 3.55 3.16; O -2.02 -3.66 2.49; O -4.17 0.45 2.64; O -2.48 0.00 4.55; Al -3.96 2.27 -2.46; Sc -1.07 -0.96 -5.05; O 4.28 0.35 3.03; O -5.08 -1.24 0.73; Al 0.36 1.56 -5.09; O 1.42 -2.09 4.74; Sc -3.94 -2.61 -2.79; Al 1.83 -0.95 -5.10; Si 0.98 3.94 3.87; Al 5.46 -1.58 -0.19; Si 1.23 1.30 5.49; Si -5.46 -0.11 1.87; Al -2.50 1.54 -5.05; O -3.37 2.48 4.13; O 1.38 2.82 4.97; Al -5.41 -0.14 -2.63; O -3.34 -2.55 4.46; Al 0.35 -3.48 -5.07; Al 3.25 1.54 -5.08; Si -2.93 -1.29 5.42; O -6.18 1.08 1.09; Al -3.95 -0.91 -5.05; O 2.64 0.64 5.91; Al -1.06 4.05 -5.05; Si 1.26 -3.51 5.49; Al -2.51 -3.47 -5.10; Al 6.15 -0.17 -2.74; Si 5.59 1.06 3.68; O -1.70 -1.66 6.42; O -1.64 2.93 6.02; O 0.23 1.27 6.77; Sc 4.72 -0.98 -5.06; Si -2.93 3.54 5.27; O -6.43 -0.91 2.88; Sc 7.46 0.36 -0.24; O 0.21 -3.43 6.69; Al -1.06 0.73 -7.42; Al -5.40 1.54 -5.09; Al 0.39 -1.78 -7.42; O -4.23 -0.93 6.31; Si -0.91 2.30 7.29; Sc 1.84 0.74 -7.45; O 6.19 -0.02 4.70; Si 3.48 -0.20 7.00; O 4.52 -1.21 6.30; Si -0.87 -2.56 7.50; Al -2.51 -1.77 -7.42; Al 0.39 3.23 -7.44; O 2.50 -1.19 7.84; Al 3.29 -1.77 -7.45; Sc -3.95 0.74 -7.43; Al -2.50 3.22 -7.41; O -5.96 1.01 6.01; O -2.01 1.53 8.19; Sc -6.84 -0.93 -5.11; Al -8.22 -0.19 -2.59; Sc -1.06 -4.29 -7.43; O -0.01 -1.63 8.52; Al 1.83 -4.27 -7.45; Si -5.29 -0.01 7.08; Al 4.72 0.72 -7.44; O -0.27 3.46 8.17; O 4.23 0.91 7.90; O -7.99 0.39 4.49; O -1.90 -3.52 8.30; Si 1.48 -1.33 9.08; Al -5.40 -1.76 -7.45; O -4.59 0.94 8.19; Si -3.38 1.57 9.01; Al 0.39 -0.08 -9.75; Si 1.05 4.08 8.87; Al -2.53 -0.08 -9.78; O -6.41 -0.94 7.78; Sc -1.07 2.39 -9.78; O 1.57 -0.01 10.01; Al -1.06 -2.61 -9.74; O -3.66 -1.86 9.29; Al 1.84 2.43 -9.82; Sc 1.84 -2.57 -9.80; Al 3.28 -0.08 -9.82; Si 5.26 1.63 8.89; O 1.46 3.11 10.13; O 2.00 -2.39 10.30; Sc -3.94 -2.58 -9.80; O -3.20 0.63 10.38; O -3.85 2.93 9.75; Al 0.40 -5.11 -9.79; Al 4.72 -2.60 -9.81; Al -5.40 -0.09 -9.82; Sc 0.87 1.46 11.40; O 5.12 0.75 10.32; Al 6.15 -0.10 -9.78; Al -3.53 -1.16 10.95; Al 0.78 -3.77 11.03; Al -0.73 -1.20 11.73; Al 2.18 -0.99 11.61; Al -1.92 1.28 11.70; Sc -1.08 -0.95 -12.03; Al 0.42 1.57 -12.10; O -7.90 0.55 9.39; Al 1.80 -0.88 -12.20; Al 5.23 -1.01 11.18; Al -0.89 3.81 11.75; Al 3.86 1.50 11.76; Sc -1.98 -3.64 11.76; Al 0.38 -3.38 -12.06; Al -2.44 1.58 -12.25; Sc -4.99 1.50 11.49; Al 3.25 1.62 -12.17; Al -2.50 -3.44 -12.09; Al -3.92 -0.86 -12.18; Al 3.28 -3.41 -12.18; Al -6.20 -1.13 11.53; Sc 4.73 -0.97 -12.23; Sc -6.83 -0.85 -12.28; Al 7.62 -0.91 -12.04"}, "run_times": ["relaxations with the learned potential PET-MAD, which propose the guest's sites, 3 runs (108 to 148 atoms): 177 to 1,078 s each on 16 vCPUs (AMD EPYC).", "r²SCAN relaxation, 14 runs (108 to 148 atoms): 58 to 641 s each on 8 vCPUs (AMD EPYC, Intel Xeon).", "r²SCAN single point, with a search for lower electronic states, in the DFT code, 2 runs (108 atoms): 312 to 454 s each on 8 vCPUs (AMD EPYC).", "PBEsol stresses of the perfect crystal, for its lattice, in the DFT code (4 atoms): 5 s on 16 vCPUs (AMD EPYC).", "PBEsol single point, with a search for lower electronic states, in the DFT code, 2 runs (108 atoms): 117 to 146 s each on 8 vCPUs (AMD EPYC).", "RPBE stresses of the perfect crystal, for its lattice, in the DFT code (4 atoms): 5 s on 16 vCPUs (AMD EPYC).", "RPBE single point, with a search for lower electronic states, in the DFT code, 2 runs (108 atoms): 141 to 171 s each on 8 vCPUs (AMD EPYC).", "r²SCAN single point, with a search for lower electronic states, in the DFT code, 6 runs (148 atoms): 32 to 71 s each on one H200.", "r²SCAN single point, with a search for lower electronic states, in the DFT code, 4 runs (148 atoms): 401 to 531 s each on 16 vCPUs (AMD EPYC).", "PBEsol single point, with a search for lower electronic states, in the DFT code (148 atoms): 346 s on 16 vCPUs (AMD EPYC).", "PBEsol single point, with a search for lower electronic states, in the DFT code, 4 runs (148 atoms): 16 to 39 s each on one H200.", "RPBE single point, with a search for lower electronic states, in the DFT code (148 atoms): 256 s on 16 vCPUs (AMD EPYC).", "RPBE single point, with a search for lower electronic states, in the DFT code, 4 runs (148 atoms): 18 to 48 s each on one H200.", "r²SCAN relaxation, 10 runs (148 atoms): 22 to 39 s each on one H200."]}